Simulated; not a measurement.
{"formula": "BiCrWO6", "space_group": "P4_2nm", "property": "refractive index and optical absorption", "method": {"name": "r²SCAN+U by independent particles, moved to HSE06's gap, without excitons, local fields, phonons or spin–orbit coupling", "program": "dft", "known_error": "We have no test on magnets, and in our tests on 54 other crystals with direct gaps over 1.2 eV, it missed the refractive index measured below the gap by 3% on average."}, "notes": ["In a magnet one shift for all transitions is crude, and those within an ion's own shell, which colour many such crystals, are missing. If p, d or f levels of Bi and W form a band edge, spin–orbit coupling mixes them, which can brighten a weak or forbidden transition, though not one that parity forbids.", "Spin–orbit coupling, which is left out, narrows the band gap by an estimated 0.20 eV, and may move the onsets by as much.", "The onsets share the error of HSE06's gap. In our tests on 44 magnetic insulators of 3d metals, HSE06 missed the measured gap, mostly an edge of absorption, by 0.7 eV on average, and was usually too wide.", "The remaining notes are on the crystal's structure and ground state.", "In our tests on oxides, the gap in r²SCAN with a U missed measured ones by 0.5 eV on average, and was about as often too wide as too narrow.", "With spin–orbit coupling a gap in r²SCAN+U is usually too narrow, so it needn't be nearer the real one than the gap without.", "r²SCAN+U can choose the wrong magnetic order, or give one to a crystal that really has none."], "caution": "The crystal's structure or ground state is in some doubt; see the notes after the results.", "structure": {"cell": {"a": 4.826, "c": 9.546}, "sites": [["Bi", "2a", 0, 0, 0], ["Cr", "2a", 0, 0, 0.3264], ["W", "2a", 0, 0, 0.6625], ["O", "4c", 0.1691, 0.1691, 0.4958], ["O", "4c", 0.2074, 0.2074, 0.7929], ["O", "4c", 0.2154, 0.2154, 0.1778]], "relaxed_in": "r²SCAN+U (U = 1 eV on Cr and 3 eV on W)", "starting_structure": "a calculated one from the Alexandria database"}, "values": {"refractive_index_at_long_wavelengths": 2.51, "electronic_permittivity": 6.3, "refractive_index_at_589_nm": 2.7, "refractive_index_at_589_nm_by_polarisation": {"across c": 2.66, "along c": 2.77}, "birefringence_at_long_wavelengths": 0.108, "birefringence_at_589_nm": 0.112, "abbe_number": 8.8, "onset_of_direct_absorption_at_1_per_μm_eV": 3.03, "onset_above_band_gap_eV": 0.12, "onset_of_direct_absorption_at_10_per_μm_eV": 3.07, "direct_absorption_at_589_nm_per_μm": 0, "efficiency_of_an_ideal_solar_cell_0.5_μm_thick_by_direct_absorption_percent": 4.1}, "ground_state": {"method": "r²SCAN+U", "program": "dft", "energy_above_hull_meV_per_atom": 111, "magnetic_order": "antiferromagnetic"}, "notes_on_the_results": {"notes": ["Every transition is moved up by 0.66 eV, which makes the least direct gap 3.03 eV, as in HSE06. The band gap in HSE06 is 2.91 eV, and without phonons nothing is absorbed between the two.", "The transition across r²SCAN+U's least direct gap is weak: its Kane energy 2|p|²/m is 0.15 eV, as a mean over polarisations (0.16 across c and 0.13 along c). Several states lie at each end, and the Kane energy is summed over those at one end. The first transition at that point whose mean Kane energy is 1 eV or more lies 1.75 eV higher. But absorption is strong just above that gap, so the transition across the least direct gap doesn't describe the edge.", "Up to 10 eV, the mean ε₂, smoothed by 0.1 eV, has peaks of 5.3 at 3.4 eV, 5.8 at 4.0 eV, 7.7 at 5.7 eV and 6.9 at 6.9 eV.", "Sunlight (AM1.5G) offers 2.4 mA/cm² above the band gap of 2.91 eV, of which a film 500 nm thick on a mirror, with no reflection at its front, absorbs 1.7 by direct transitions. With only the radiative loss of a perfect absorber with that gap, a film's efficiency would be 4.1%.", "The remaining notes are on the crystal's structure and ground state.", "The ground state's band edges weren't searched for again with spin–orbit coupling, so its gap with that may be too wide."]}, "run_times": {"this_property": ["HSE06 single point with band energies (36 atoms, 3×3×3 k-mesh, bands at 7 k-points, spin-polarised): 89 s on 32 vCPUs (AMD EPYC).", "r²SCAN+U single point with independent-particle optics (36 atoms, 100 k-points, 50-point k-mesh for the optics, 298 bands, k·p interpolation between the k-points, spin-polarised): 2.2 min on 16 vCPUs (AMD EPYC).", "r²SCAN+U single point with independent-particle optics (36 atoms, 100 k-points, 1 k-point for the optics, 90 empty bands, spin-polarised): 67 s on 16 vCPUs (AMD EPYC).", "Together these used 1.7 vCPU-hours."]}}